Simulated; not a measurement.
{"formula": "Ti3TaC4", "space_group": "Cmmm", "property": "optical response and colour of a metal", "method": {"name": "r²SCAN", "program": "dft", "known_error": "In our tests on 21 metals, its reflectance near 633 nm missed the measured one by 4 percentage points in the median, but by 19 to 28 in copper, TiN and AuAl₂, and in an earlier test by 38 in VN."}, "notes": ["The spectrum is that of independent particles, without local fields or spin–orbit coupling. The free electrons' damping isn't calculated, but taken as 0.1 eV. The transitions between bands are smeared by 0.1 eV, and their lifetimes, which would smooth peaks and dips, are left out.", "A reflectance is a flat surface's at normal incidence, and the colour is that of its mirror reflection in daylight. They and ε are means over polarisations. The film is free-standing and has that mean ε, and the sunlight is AM1.5G. The sphere is far smaller than the wavelength, and a value for a range is a mean over photon energy.", "The lowest plasmon is taken as the first energy at which ε₁ rises through zero with an ε₂ under 2, or under 5 if that zero is sharp. The strongest peak of energy loss can lie far higher. Over 8 eV ε₁ often grazes zero, so the plasmon can be many eV wide, and another zero could have counted. Its energy hasn't been tested against measurement."], "values": {"unscreened_plasma_energy_of_free_electrons_eV": 5.33, "polarisation_of_plasmon_and_onset": "none, as they are those of the mean ε", "lowest_plasmon_eV": 23.22, "interband_onset_eV": null, "reflectance_percent": {"450 nm": 45, "550 nm": 44, "633 nm": 41, "650 nm": 40}, "permittivity_at_633_nm": {"ε1": 12, "ε2": 12}, "interband_ε2": {"0.5 eV": 8.2, "0.75 eV": 6.7, "1 eV": 7.1, "1.25 eV": 7.5, "1.5 eV": 7.9, "2 eV": 12, "3 eV": 18, "5 eV": 11}, "colour_CIELAB": {"L*": 72, "a*": -2, "b*": -2, "C*": 2}, "sunlight_absorbed_by_an_opaque_piece_percent": 52, "daylight_through_a_10_nm_film_percent": 28, "width_of_hyperbolic_range_eV": 0.0, "absorption_of_a_small_sphere_in_water_um2_per_um3": {"400 to 700 nm": 9.1, "700 to 1350 nm": 9.4}, "mean_interband_ε2_from_800_to_2500_nm": 7.3}, "structure": {"cell": {"a": 6.172, "b": 8.722, "c": 3.09}, "sites": [["Ti", "2a", 0, 0, 0], ["Ti", "4f", 0.25, 0.25, 0.5], ["Ta", "2b", 0.5, 0, 0], ["C", "4h", 0.2478, 0, 0.5], ["C", "4i", 0, 0.249, 0]], "relaxed_in": "r²SCAN", "starting_structure": "a calculated one from the Alexandria database"}, "ground_state": {"method": "r²SCAN", "program": "dft", "energy_above_hull_meV_per_atom": 3, "magnetic_order": "none"}, "notes_on_the_results": {"notes": ["The mean ε₁ first rises through zero at 1.24 eV, but with an ε₂ of 8.9 that is too damped to count as a plasmon. The lowest zero that is sharp, or has little loss, is the plasmon at 23.22 eV.", "Up to 8 eV, the mean ε₂ of the transitions between bands has a local peak of 21 at 3.2 eV. It is already over 1 at 0.3 eV, the lowest energy that is looked at, so no onset is given. A clear window, in which it stays under 1 just above the plasmon, is looked for only where the plasmon lies under 5 eV.", "Between 0.5 and 5 eV, a small sphere of it in water absorbs with its most prominent peak at 1.17 eV, where its cross-section for each volume is 13 μm² per μm³ and ε is −2.4 + 9.1i for the polarisation that absorbs most. By 5 eV that cross-section has risen further, to 41. The sphere's plasmon needs ε₁ near −3.5 and a small ε₂.", "From 7.30 eV to 7.43 eV, ε₁ is negative for one polarisation and positive for another, and that is the widest of several such stretches. But to count as hyperbolic it has to be larger in size than ε₂ in both, and no such range is 0.05 eV wide. Within that stretch it comes nearest at 7.36 eV, where ε is −0.06 + 6.8i along a, 0.33 + 7.7i along b and −0.49 + 7.4i along c."]}, "run_times": {"this_property": ["r²SCAN single point with independent-particle optics (8 atoms, 704 k-points, 49 empty bands): 21 min on 4 vCPUs (AMD EPYC)."]}}